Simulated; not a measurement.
{"formula": "Mg2V3O8", "space_group": "P6_3mc", "property": "orbital make-up of the electronic states", "method": {"name": "r²SCAN+U (U = 1 eV on V), with Löwdin's projections of the states", "program": "our DFT code", "known_error": "In our tests on eleven compounds of Cr to Ni, VASP's U, which acts on other orbitals than our DFT code's, gave the d states 1 to 9 points more of the valence edge, in one made the lowest empty state another band's, and moved the d states' centre up by up to 0.4 eV and the anion's p down by up to 0.6 in the five where those were compared, while another choice of orbitals often changes a share by 10 to 60% of itself."}, "notes": ["Our DFT code projects the states on free atoms' orbitals, made orthogonal by Löwdin's method, and our own script averages over energy, so counts and shares are approximate.", "A shell's centre is the mean energy of the middle 80% of its filled states, over all its element's atoms, and its marks are the means around their 10% and 90% points. Its count includes its share of the bonds, so a formally empty shell has one too.", "What a shell has below the lowest energy that is counted, as in the 2s bands of N, O and F, is left out, so its count can be short.", "Energies are from the valence-band top, and states are counted down to −12 eV. A shell may have gaps between its marks, so its centre is a mean and needn't be a level. Weight in a distant band can pull a mark far out, and the centre too.", "The U lowers the filled states of the shell that it acts on and raises the empty ones, so these figures depend on its size.", "The shares of the highest filled and the lowest empty state are means over any states that are degenerate with them. Those within 0.3 eV can differ, since a flatter band nearby can outweigh that state.", "The rest of the states lies in shells that aren't named, such as most elements' outer s, or in no orbital, as between the atoms. Most metals' empty p shells aren't projected on, so their neighbours' counts and shares take in part of that weight.", "The remaining notes are on the crystal's structure and ground state.", "r²SCAN+U can choose the wrong magnetic order, or give one to a crystal that really has none.", "A U can give moments to a compound with one d electron that really has none, as it does the metal SrVO₃, and VO₂, whose ions really pair."], "caution": "The crystal's structure or ground state is in some doubt; see the notes after the results.", "structure": {"cell": {"a": 5.808, "c": 9.378}, "sites": [["Mg", "2b", "1/3", "2/3", 0], ["Mg", "2b", "1/3", "2/3", 0.4034], ["V", "6c", 0.1617, 0.8383, 0.6792], ["O", "2a", 0, 0, 0.067], ["O", "2b", "1/3", "2/3", 0.7903], ["O", "6c", 0.1641, 0.8359, 0.2765], ["O", "6c", 0.4823, 0.5177, 0.5597]], "relaxed_in": "r²SCAN+U (U = 1 eV on V)", "starting_structure": "a calculated one from the Materials Project"}, "values": {"filled_shells": {"V 3d": {"electrons_per_atom": 2.9, "centre_eV": -3.68, "lower_mark_eV": -5.9, "upper_mark_eV": -0.2}, "O 2p": {"electrons_per_atom": 5.0, "centre_eV": -3.8, "lower_mark_eV": -5.7, "upper_mark_eV": -1.9}}, "shares_within_0.3_eV_of_the_valence_band_top_percent": {"V 3d": 65, "O 2p": 32, "the rest": 4}, "shares_within_0.3_eV_of_the_conduction_band_bottom_percent": {"V 3d": 80, "O 2p": 17, "the rest": 3}, "shares_of_the_highest_filled_state_percent": {"V 3d": 65, "O 2p": 33, "the rest": 2}, "shares_of_the_lowest_empty_state_percent": {"V 3d": 82, "O 2p": 15, "the rest": 2}, "other_spins_edge_below_the_valence_band_top_eV": 1.66, "other_spins_edge_above_the_conduction_band_bottom_eV": 0.63, "top_and_bottom_have_opposite_spins": false}, "ground_state": {"method": "r²SCAN+U", "program": "our DFT code", "energy_above_hull_meV_per_atom": 53, "magnetic_order": "ferromagnetic", "kind_of_order_is_decided_in_this_method": false}, "notes_on_the_results": {"notes": ["The remaining notes are on the crystal's structure and ground state.", "Another structure of this formula, one from the Materials Project in space group P31c, lies 10 meV per atom below the crystal.", "The magnetic order is undecided, since the lowest states are too close to rank with confidence.", "The electrons with a U may settle in several states, and this is the lowest that a search found in this cell."]}, "run_times": {"this_property": ["Our DFT code, r²SCAN+U single point with density of states (26 atoms, 108 k-points, 726-point k-mesh for the density of states, spin-polarised): 91 s on 16 vCPUs (AMD EPYC)."]}}